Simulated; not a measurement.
{"formula": "Cd2V2O7", "space_group": "C2/m", "property": "large polarons", "method": {"name": "r²SCAN, by Fröhlich's model and Feynman's solution of it, from the band masses, the Born charges and the vibrations at Γ", "program": "dft", "known_error": "In our tests on six simple semiconductors and halides, the electrons' coupling lay within 20% of the value that follows from measurements in five (listed by Devreese, arXiv:cond-mat/0004497) and was half of it in CuCl (whose measured phonon we took from memory), and holes, edges of d or f bands and compounds of Pb, Bi or Po weren't tested."}, "notes": ["Masses are in electron masses, at the polar phonons' energy from each band edge, and α is the Fröhlich coupling. The model leaves out short-range forces, which can trap a carrier whatever its α.", "Here k is in the reciprocal vectors of the cell that is given.", "The remaining notes are on the crystal's structure and ground state.", "In our tests on thirteen oxides of pentavalent V, the gap in r²SCAN was from 13% narrower than the measured one to 30% wider, and more often wider."], "caution": "Some of these results are doubtful; see the notes after them.", "structure": {"cell": {"a": 7.049, "b": 9.028, "c": 4.991, "beta": 103.09}, "sites": [["Cd", "4g", 0, 0.3059, 0], ["V", "4i", 0.2267, 0, 0.4083], ["O", "2c", 0, 0, 0.5], ["O", "4i", 0.3949, 0, 0.7113], ["O", "8j", 0.2376, 0.1552, 0.2203]], "relaxed_in": "r²SCAN", "starting_structure": "a calculated one from the Materials Project"}, "values": {"electron_frohlich_coupling": 3.29, "electron_polaron_binding_meV": 191, "electron_polaron_mass_m_e": 3.5, "hole_frohlich_coupling": 4.28, "hole_polaron_binding_meV": 255, "hole_polaron_mass_m_e": null, "mean_longitudinal_polar_phonon_meV": 56}, "ground_state": {"method": "r²SCAN", "program": "dft", "energy_above_hull_meV_per_atom": 0, "magnetic_order": "none"}, "notes_on_the_results": {"notes": ["ε∞ is 4.27 and ε₀ is 12.0, and 1/ε∞ − 1/ε₀, as a mean over directions, is 0.150. The longitudinal polar modes that screen most lie between 17 and 121 meV. One mean stands for them only roughly.", "Electrons, at a point near k = (0.5, 0.01, −0.21): the conductivity mass is 1.6, and α uses ⟨√m⟩² = 1.7. Summed over the polar modes, α is 3.29, and with a mean phonon of 55 meV the length √(ħ/2mω) is 6.4 Å. The polaron is bound by 191 meV, and its mass is 3.5. Another valley at the zone-boundary point k = (0, 1, 0), 0.12 eV further from the gap, is left out.", "Holes, at the zone-boundary point k = (0, 0, 0.5): the conductivity mass is 2.2, and α uses ⟨√m⟩² = 2.8. Summed over the polar modes, α is 4.28, and with a mean phonon of 56 meV the length √(ħ/2mω) is 5.0 Å. The polaron is bound by 255 meV, and its mass is 12. With the band's anisotropy, the coupling is taken to add to the polaron's mass as α = 5.61 would in a round band. By direction and band, the masses run from about 0.96 to 8.2 or more, so one mass stands for them only roughly. The polaron's mass counts as no value, since at so strong a coupling it rises steeply with any error in α, and the carrier may trap itself. Another valley at a point near k = (0.5, 0.42, −0.14), 0.13 eV further from the gap, is left out."]}, "run_times": {"this_property": ["r²SCAN DFPT Γ-point phonons, permittivity and Born charges with their ground state (11 atoms, 60 k-points, further k-points of its own for the field's response): 23 s on 16 vCPUs (AMD EPYC).", "r²SCAN single point with band energies (11 atoms, 60 k-points, bands at 393 k-points): 15 s on 16 vCPUs (AMD EPYC).", "r²SCAN single point with band energies, 7 runs (11 atoms, 60 k-points): from 7 s (bands at 5 k-points) to 18 s (bands at 105 k-points) on 4 vCPUs (AMD EPYC), summing to 69 s.", "Together these used 15 vCPU-minutes."]}}